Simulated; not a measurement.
{"step": "Ni(CH2CHCH2)2* → Ni(CH2CHCH2)* + CH2CHCH2*", "face": "Ni(111)", "about": "Part of a network of reactions for the thermal atomic layer deposition of Ni on itself. The slab was cut from the crystal at rev-vdW-DF2's lattice (a = 3.497 Å), and is 6.1 Å thick, with its lowest 50% of atoms held. It's a magnet in rev-vdW-DF2, with up to 0.7 μB on an atom, and the learned potentials that proposed its structures take no spin. In rev-vdW-DF2's tests of this slab with Cl, CO and an adatom, a finer k-mesh than the energies' moved an energy of adsorption by up to 0.01 eV (0.8%), a wider cell (where the site was the same) by 0.007 eV (0.4%), and more held layers by 0.01 eV (0.6%), where the percentages are of those energies' mean size. r²SCAN+rVV10 makes the clean slab a stronger magnet than rev-vdW-DF2 does (0.81 μB an atom against 0.65), and can stand apart on it: counted from CH₄ and H₂, it puts a C atom 0.48 eV higher, against at most 0.13 on the pure metals without spin.", "method": "Plane-wave PAW DFT in our DFT code. rev-vdW-DF2 made the structures and vibrations, from starts that learned potentials proposed, and r²SCAN+rVV10, optB88-vdW and RPBE are single points on those structures. optB88-vdW is close kin to rev-vdW-DF2, so their agreement shows little, and RPBE has no dispersion, so it binds large fragments too weakly. A star marks what is adsorbed. Each fragment is alone in its cell on a clean face, where a film that grows is crowded and rough. Energies are electronic, with no zero-point energy unless they say so. The slab is Ni64, with its lowest 32 atoms held, in a cell of 0.85 nm² by 22.5 Å, with a dipole correction. Its k-mesh is 2×2 shifted for structures and 3×3 shifted for energies, which are extrapolated from a Gaussian smearing of 0.2 eV. Each energy had a search for lower electronic states. rev-vdW-DF2's also tested for a magnet, and the other methods have spin only where it found one. Wavenumbers are with the slab held still, so by the reduced mass the stretch of a bond to one of its atoms is too low, by up to about half where that atom is much the lighter. Reactants and products are each at their lowest found, and apart, from runs that aren't among those timed here. For a metal complex that any cycle doses, a whole silane, H2, O2, O3 and N2O, that is only among the forms in which it lands from the gas. Free molecules and solids were relaxed in rev-vdW-DF2 too, in cells and meshes of their own, and each method has one cutoff for them and the slab. Atoms count as bonded within 1.22 times the sum of their covalent radii plus 0.1 Å, and hollows of different stacking aren't told apart.", "search": "The learned potential PET-MAD began 32 scans, and refined the lowest. Another learned potential climbed from 32 copies of the lowest tops. DFT tried 3 of the lowest paths, and a lower one may exist. Moves between sites and conformers are taken to be faster than the step. One calculator jumped between all these structures, which is the likely cause of any warning on its trajectory's energy.", "known_errors": ["Against 15 barriers of small molecules on Ru, Rh, Ir and NiAl, derived from measurements (three are those of functionals that match molecular beams, one of them RPBE), the mean absolute error was 0.41 eV (46% of the mean size) in rev-vdW-DF2, 0.50 (55%) in r²SCAN+rVV10, 0.35 (39%) in optB88-vdW and 0.16 (18%) in RPBE. On average rev-vdW-DF2 put the 7 from the gas 0.56 eV (77%) too low, the 5 splittings on the surface 0.29 eV (31%) too low and the 3 recombinations 0.28 eV (22%) too high. In rev-vdW-DF2, 29 differences between them of over 0.2 eV (0.87 on average) were 58% off, and 86% had the right sign. So rev-vdW-DF2 missed our pass mark (0.2 eV and 25%, with differences under 50% off and 85% right in sign). RPBE met it. Trends between faces are barely tested. No measured case had a halogen, a precursor or a large ligand, or was on Mo or a silicide.", "In all 26 whole reactions that were checked against tabulated enthalpies (of metal halides, carbonyls and RuO₄), all four methods put the way from the gaseous precursor to the film too far uphill, by a mean 1.6 to 1.9 eV a molecule (47% to 57% of the mean size). Their spread doesn't show this error, and how it's shared among the steps is unknown.", "A random 162 steps were searched again on PET-MAD alone, about three times as hard and from another seed. In rev-vdW-DF2 its top was over 0.1 eV lower (about 14% of a typical barrier) in 24, and that much higher in 11. Only 10 of the lower ones were converged saddles that lead to the products, and those were at most 0.5 eV lower.", "As a test of the program alone, VASP made r²SCAN+rVV10 single points on the same structures for 1099 steps of smaller fragments without spin. Its barriers differed from our DFT code's by a mean 0.004 eV (0.6% of their mean size), and by at most 0.03."], "outcome": "The top is a saddle that was converged on DFT's forces, with a negative curvature along its mode. DFT relaxations from its two sides gave the structures before and after it. Those could stop at 0.05 eV/Å, so either may be a shelf and no true minimum. It's the highest point of a path of several stages, not all of which DFT followed.", "top_above_the_reactants_eV": {"rev-vdW-DF2": 0.36, "r²SCAN+rVV10": 0.38, "optB88-vdW": 0.27, "RPBE": 0.33, "range": "0.11 eV, 33% of their mean size (0.11 eV without RPBE)"}, "top_above_the_free_molecule_eV": {"rev-vdW-DF2": -1.72, "r²SCAN+rVV10": -1.96, "optB88-vdW": -1.67, "RPBE": 0.3, "range": "2.26 eV, 160% of their mean size (0.29 eV without RPBE)", "signs": "differ, but only by RPBE's"}, "reaction_energy_eV": {"rev-vdW-DF2": -0.16, "r²SCAN+rVV10": -0.11, "optB88-vdW": -0.21, "RPBE": -0.51, "range": "0.40 eV, 162% of their mean size (0.10 eV without RPBE)", "signs": "agree"}, "rates": {"about": "By transition-state theory, at kT/h over the highest in free energy of the top and the two sides, with no tunnelling, diffusion or count of equivalent paths. Where two fragments meet, a constant is per site, and is to be multiplied by both coverages. The adsorbate's atoms vibrate harmonically on a rigid slab, with imaginary modes and those under 50 cm⁻¹ raised to that, which understates the entropy of what is loosely bound.", "°C": [200, 300, 400], "forward": {"rev-vdW-DF2_zero_point_change_to_the_top_eV": -0.02, "rev-vdW-DF2_prefactor_over_the_top_at_300_°C_per_s": "9.0e+12", "log10_rate_constant_per_s": {"rev-vdW-DF2": [9.3, 10.0, 10.5], "r²SCAN+rVV10": [9.1, 9.8, 10.3], "optB88-vdW": [10.2, 10.7, 11.1], "RPBE": [9.6, 10.3, 10.7], "range": [1.1, 0.9, 0.8], "range_without_RPBE": [1.1, 0.9, 0.8]}}, "backward": {"rev-vdW-DF2_zero_point_change_to_the_top_eV": -0.03, "rev-vdW-DF2_prefactor_over_the_top_at_300_°C_per_s": "5.9e+11", "log10_rate_constant_per_s": {"rev-vdW-DF2": [6.6, 7.5, 8.1], "r²SCAN+rVV10": [6.9, 7.7, 8.3], "optB88-vdW": [6.9, 7.7, 8.3], "RPBE": [3.1, 4.6, 5.7], "range": [3.8, 3.1, 2.6], "range_without_RPBE": [0.3, 0.2, 0.2]}}, "from_the_gas": {"about": "Of an ideal gas that is trapped at every collision, and then either leaves or takes this step, on 15 sites a nm².", "collisions_per_site_and_s_at_10_Pa": [6800.0, 6200.0, 5700.0], "log10_chance_per_collision": {"rev-vdW-DF2": [0.0, 0.0, 0.0], "r²SCAN+rVV10": [0.0, 0.0, 0.0], "optB88-vdW": [0.0, 0.0, 0.0], "RPBE": [-7.5, -7.0, -6.6], "range": [7.5, 7.0, 6.6], "range_without_RPBE": [0.0, 0.0, 0.0]}}}, "in_rev-vdW-DF2": {"apart": {"Ni(CH2CHCH2)2*": "Ni to 4 Ni; C to 3 Ni (×2); C to 1 Ni (×2)", "Ni(CH2CHCH2)*": "Ni to 3 Ni", "CH2CHCH2*": "C to 3 Ni (×2); C to 1 Ni"}, "along_the_path": {"before": {"eV_against_the_top_on_the_structures_mesh": -0.28, "parting_Ni1–C7_Å": 2.07, "bonded": "Ni to 4 Ni; C to 1 Ni (×4); C to 3 Ni"}, "top": {"eV_against_the_top_on_the_structures_mesh": 0.0, "parting_Ni1–C7_Å": 3.3, "bonded": "Ni to 3 Ni; C to 1 Ni (×3); C to 3 Ni"}, "after": {"eV_against_the_top_on_the_structures_mesh": -0.18, "parting_Ni1–C7_Å": 3.75, "bonded": "Ni to 3 Ni; C to 1 Ni (×3); C to 3 Ni"}}, "at_the_top": {"bonds_to_the_slab_Å": {"Ni1–Ni(s)": [2.25, 2.32, 2.66], "C2–Ni(s)": [1.98], "C5–Ni(s)": [2.28], "C7–Ni(s)": [1.99], "C10–Ni(s)": [2.08, 2.24, 2.25]}, "own_bonds_Å": {"C2–C5": 1.44, "C5–C7": 1.43, "Ni1–C13": 2.02, "C10–C13": 1.49, "Ni1–C15": 1.97, "C13–C15": 1.41}, "bader_charge_e": -0.43, "bader_charges_e": {"Ni1": 0.22, "C2": -0.12, "C5": -0.12, "C7": -0.13, "C10": -0.28, "C13": -0.08, "C15": -0.15}, "work_function_eV": {"clean": 5.33, "with_it": 4.14}, "d_band_centre_of_the_bonded_atoms_when_clean_eV": -1.46, "moment_of_the_cell_μB": {"clean": 41.45, "with_it": 40.2}, "largest_move_of_a_slab_atom_Å": 0.18, "wavenumbers_cm-1": "43i 63 78 91 107 133 177 185 201 237 261 379 397 401 426 444 464 562 651 654 671 826 842 876 887 900 915 919 925 991 1050 1143 1158 1162 1198 1256 1319 1357 1404 1420 1444 2597 2766 2824 2904 2975 2996 3011 3040 3051 3079", "structure_Å": "Ni1 0.00 0.00 1.82; C2 -2.91 -2.94 2.10; H3 -2.76 -1.92 2.47; H4 -3.80 -3.42 2.52; C5 -1.72 -3.75 1.99; H6 -1.86 -4.85 2.06; C7 -0.39 -3.26 2.14; H8 0.39 -3.98 2.42; H9 -0.27 -2.26 2.60; C10 -0.73 2.82 1.70; H11 0.22 3.34 1.97; H12 -1.56 3.56 1.91; C13 -0.92 1.63 2.58; H14 -1.96 1.36 2.76; C15 0.07 1.11 3.44; H16 1.06 1.59 3.50; H17 -0.23 0.52 4.32; Ni(s) -1.79 -0.83 0.03; Ni(s) 0.69 -0.94 -0.11; Ni(s) -0.63 1.32 0.03; Ni(s) -3.07 -2.98 0.14; Ni(s) -0.55 -3.04 0.17; Ni(s) -1.85 3.43 0.05; Ni(s) 0.63 3.40 0.02"}}, "doubts": ["Some of these results are doubtful; see the notes after them."], "notes_on_the_results": {"doubts": ["On PET-MAD the molecule broke as it landed in 15 of 112 tries, so it probably also has a faster way to split than this one."]}, "run_times": ["a search for a fragment's poses with the learned potential PET-MAD (81 atoms): 1,341 s on 16 vCPUs (AMD EPYC).", "a search for a step's saddles with the learned potential PET-MAD (81 atoms): 2,002 s on 16 vCPUs (AMD EPYC).", "rev-vdW-DF2 search for a saddle and its ends in our DFT code, with the learned potential PET-MAD choosing the steps, 2 runs (81 atoms): 921 to 2,229 s each on 16 vCPUs (Intel Xeon).", "rev-vdW-DF2 relaxation of a slab in our DFT code (64 atoms): 78 s on 16 vCPUs (AMD EPYC).", "rev-vdW-DF2 single point on a slab in our DFT code, with a search for lower electronic states, 3 runs (64 to 81 atoms): 145 to 168 s each on 16 vCPUs (AMD EPYC, Intel Xeon).", "r²SCAN+rVV10 single point on a slab in our DFT code, with a search for lower electronic states, 2 runs (64 to 81 atoms): 550 to 576 s each on 16 vCPUs (Intel Xeon).", "optB88-vdW single point on a slab in our DFT code, with a search for lower electronic states, 2 runs (64 to 81 atoms): 158 to 230 s each on 16 vCPUs (AMD EPYC, Intel Xeon).", "RPBE single point on a slab in our DFT code, with a search for lower electronic states, 2 runs (64 to 81 atoms): 199 to 316 s each on 16 vCPUs (Intel Xeon).", "searches for saddles and their ends with a learned potential, and not DFT (81 atoms): 19 s on one shared H100.", "rev-vdW-DF2 force constants of an adsorbate by finite differences in our DFT code, 3 runs (81 atoms): 734 to 1,742 s each on 16 vCPUs (AMD EPYC, Intel Xeon)."]}